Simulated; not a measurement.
{"formula": "MgPtTe2", "space_group": "Immm", "property": "orbital make-up of the electronic states", "method": {"name": "r²SCAN+rVV10, with Löwdin's projections of the states", "program": "our DFT code", "known_error": "In our tests on 61 crystals, our DFT code and VASP agreed within 0.05 eV on a centre and 1 point on a share nine times in ten, but another choice of orbitals often changes a share by 10 to 60% of itself, and typically moves a centre by 0.1 eV, or by 0.3 for an early metal's d and 0.7 for a metal's p."}, "notes": ["Our DFT code projects the states on free atoms' orbitals, made orthogonal by Löwdin's method, and our own script averages over energy, so counts and shares are approximate.", "A shell's centre is the mean energy of the middle 80% of its filled states, over all its element's atoms, and its marks are the means around their 10% and 90% points. Its count includes its share of the bonds, so a formally empty shell has one too.", "Energies are from the Fermi level, and states are counted down to −12 eV, or −17 for Te 5s and Te 5p. A shell may have gaps between its marks, so its centre is a mean and needn't be a level. Weight in a distant band can pull a mark far out, and the centre too.", "Densities of states are of both spins, and are converged to about 5%, except beside narrow peaks and in dips. Those at the Fermi level are averaged over about 0.1 eV, so beside a steep edge they take in its tail.", "The rest of the states lies in shells that aren't named, such as most elements' outer s, or in no orbital, as between the atoms. Most metals' empty p shells aren't projected on, so their neighbours' counts and shares take in part of that weight.", "These states are calculated without spin–orbit coupling, which would split Pt 5d and Te 5p."], "structure": {"cell": {"a": 3.889, "b": 4.42, "c": 12.504}, "sites": [["Mg", "2a", 0, 0, 0], ["Pt", "2c", 0.5, 0.5, 0], ["Te", "4j", 0.5, 0, 0.3533]], "relaxed_in": "r²SCAN+rVV10", "starting_structure": "a calculated one from the Alexandria database"}, "values": {"filled_shells": {"Pt 5d": {"electrons_per_atom": 9.1, "centre_eV": -3.53, "lower_mark_eV": -5.2, "upper_mark_eV": -1.7}, "Te 5s": {"electrons_per_atom": 1.9, "centre_eV": -11.37, "lower_mark_eV": -12.5, "upper_mark_eV": -6.8}, "Te 5p": {"electrons_per_atom": 4.5, "centre_eV": -2.95, "lower_mark_eV": -5.5, "upper_mark_eV": -0.8}}, "states_at_the_fermi_level_per_eV_per_atom": 0.12, "mean_states_per_eV_per_atom_in_ranges_from_the_fermi_level": {"−1.5 to 0 eV": 0.55, "−0.3 to 0 eV": 0.2, "0 to 0.3 eV": 0.077, "0 to 1.5 eV": 0.24}, "shares_at_the_fermi_level_percent": {"Te 5p": 50, "Pt 5d": 14, "the rest": 35}, "states_at_the_fermi_level_per_eV_per_atom_of_its_element": {"Pt 5d": 0.068, "Te 5s": 0.001, "Te 5p": 0.12}}, "ground_state": {"method": "r²SCAN+rVV10", "program": "our DFT code", "energy_above_hull_meV_per_atom": 111, "magnetic_order": "none"}, "notes_on_the_results": {"notes": ["Within 1.5 eV of the Fermi level the density of states, per eV and atom and averaged over about 0.1 eV, is highest (0.92) at −1.10 eV. Within 1.5 eV of the Fermi level it is lowest (0.059) at +0.35 eV."]}, "run_times": {"this_property": ["Our DFT code, r²SCAN+rVV10 single point with density of states (4 atoms, 10×10×10 k-mesh, 18×18×18 k-mesh for the density of states): 31 s on 16 vCPUs (Intel Xeon)."]}}